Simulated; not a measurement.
{"formula": "Nb6RuZn", "space_group": "I4/mmm", "property": "Mössbauer parameters", "of": {"nucleus": "99Ru"}, "method": {"name": "r²SCAN", "program": "dft", "known_error": "In our tests its isomer shifts missed 11 measured ones by 0.06 mm/s on average, of a range of 1.9."}, "notes": ["The parameters are for atoms at rest. Velocities are for the γ ray of 89.4 keV. The coupling is eQVzz, for the excited level's tabulated quadrupole moment Q of +231 mb (Stone, IAEA, INDC(NDS)-0833, 2021).", "The isomer shift is against Ru metal, from the density at the nucleus by a straight line that is fitted to the measured shifts of 11 sites. Four of those are complex ions, which we calculated in salts of our own choice. We haven't compared this nucleus's calculated couplings with measured ones."], "structure": {"cell": {"a": 4.649, "c": 12.587}, "sites": [["Nb", "4e", 0, 0, 0.2528], ["Nb", "8g", 0, 0.5, 0.1238], ["Ru", "2a", 0, 0, 0], ["Zn", "2b", 0, 0, 0.5]], "relaxed_in": "r²SCAN", "starting_structure": "a calculated one from the Alexandria database"}, "values": {"sites": {"Ru": {"isomer_shift_mm_per_s": 0.12, "quadrupole_coupling_mm_per_s": -0.31, "Vzz_1e21_V_per_m2": -4.01, "asymmetry": 0, "Vzz_axis": "along c"}}}, "ground_state": {"method": "r²SCAN", "program": "dft", "energy_above_hull_meV_per_atom": 103, "magnetic_order": "none"}, "notes_on_the_results": {"notes": ["By Löwdin's projections, Ru's d orbitals hold 7.30 electrons, and dxy + dx²−y² − (dxz + dyz)/2 − dz² is +0.01, with z along the axis of Vzz. These counts move charge from anions to cations, so they compare only between sites with like neighbours, and to about 0.03 electron. A positive imbalance makes Vzz more positive, but uneven p orbitals, which aren't counted, often outweigh it."]}, "run_times": {"this_property": ["r²SCAN single point with electric field gradients (8 atoms, 3,087 k-points): 18 s on 16 vCPUs (Intel Xeon).", "r²SCAN single point with electric field gradients (8 atoms, 1,600 k-points): 27 s on 4 vCPUs (Intel Xeon).", "r²SCAN single point (8 atoms, 800 k-points): 37 s on 4 vCPUs (Intel Xeon).", "Together these used 9.1 vCPU-minutes."]}}